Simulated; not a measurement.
{"formula": "MnNiSb", "space_group": "F-43m", "property": "relaxed structure and ground state", "method": {"name": "rVV10", "program": "VASP 6.6.1", "in_general": "The crystal is relaxed with density functional theory in VASP, a plane-wave PAW code, using rVV10, a nonlocal van der Waals functional, with spin. DFT starts from a learned potential's guess (PET-MAD or PET-OMat) where that lies near the starting structure, and from the starting structure too where the guess goes far. A few collinear magnetic orders are tried wherever a moment survives, and the relaxation keeps the starting symmetry unless such an order lowers it. All this is at 0 K, for perfectly ordered crystals, without zero-point energy, spin–orbit coupling or a Hubbard U. VASP gives the energies, forces and stresses, and our own optimiser moves the atoms and the cell, with the stress corrected for the finite cutoff.", "caveats": ["This functional's exchange is a GGA's, which makes a magnetic insulator's gap far too narrow, or closes it. In our test rev-vdW-DF2 gave NiCl₂ 1.0 eV, where HSE06 gave 4.2."]}, "notes": ["This functional's exchange is a GGA's, which makes a magnetic insulator's gap far too narrow, or closes it. In our test rev-vdW-DF2 gave NiCl₂ 1.0 eV, where HSE06 gave 4.2."], "values": {"volume_Å3_per_atom": 17.55, "density_g_per_cm3": 7.43, "formation_energy_eV_per_atom": -0.087, "band_gap_eV": 0.0, "magnetic_order": "ferromagnetic", "net_spin_moment_μB_per_formula_unit": 4.0, "largest_atomic_spin_moment_μB": 3.59}, "structure": {"cell": {"a": 5.949}, "sites": [["Mn", "4a", 0, 0, 0], ["Ni", "4c", 0.25, 0.25, 0.25], ["Sb", "4b", 0.5, 0.5, 0.5]], "relaxed_in": "rVV10", "starting_structure": "a measured one from the Crystallography Open Database", "before_relaxation": {"space_group": "F-43m", "cell": {"a": 5.927}, "sites": [["Mn", "4a", 0, 0, 0], ["Ni", "4c", 0.25, 0.25, 0.25], ["Sb", "4b", 0.5, 0.5, 0.5]]}}, "measured": ["Measured at an unlisted temperature: a = 5.927 Å (Otto et al., Journal of Physics: Condensed Matter 1, 2341, 1989; COD 1538915). The relaxed volume is 1.1% larger."], "notes_on_the_results": {"notes": ["Relaxed MnNiSb: space group F-43m, 3 atoms in the primitive cell, 17.55 Å³ per atom, 7.43 g/cm³", "Neighbours: Mn has 4 Ni at 2.58 Å and 6 Sb at 2.97 Å. Ni has 4 Sb at 2.58 Å and 4 Mn at 2.58 Å. Sb has 4 Ni at 2.58 Å and 6 Mn at 2.97 Å.", "Formation energy: −0.087 eV per atom, from antiferromagnetic γ-Mn (space group I4/mmm, not its usual form), ferromagnetic fcc Ni (space group Fm-3m) and rhombohedral Sb (space group R-3m).", "Magnetism: ferromagnetic, with a net moment of 4.00 μB per formula unit (μ₀M = 0.886 T). The moments within atomic spheres, whose radii are about 0.4 of each atom's shortest bond and so grow with it, are Mn 3.59, Ni 0.30, Sb −0.04 μB.", "This is the lowest state found from six collinear starts. On the structure relaxed from parallel spins, rougher runs with fewer k-points give the states these energies in meV per Mn, by the share of Mn–Mn pairs that are opposed: parallel, 0; 1/4 at 4.20 Å and half at 5.95 Å, +93; 2/3 at 4.20 Å and none at 5.95 Å, +168; 2/3 at 4.20 Å and 1/3 at 5.95 Å, +202. With each relaxed and with the full k-points, the best other state of short period lies 172 meV per Mn higher. An order that turns over less often, as with two layers up and two down, or unevenly, as with one spin in four, lies closer to parallel spins, at +93 meV per Mn in the rougher runs, but isn't counted as the best other state. The list leaves out further states, from +216 up.", "Band gap (rVV10): none, so it is a metal. The density of states at the Fermi level, averaged over about 0.1 eV, is 0.26 per eV per atom. Its spin polarisation is 100%, in favour of the majority spin. It is a half-metal: the minority spin has a gap of 0.52 eV, with the Fermi level 0.22 eV above the gap's lower edge."]}, "run_times": {"this_calculation": ["VASP, rVV10 single point, 9 runs (spin-polarised): from 19 s (3 atoms, 432 k-points, light settings) to 7.5 min (12 atoms, 128 k-points, light settings) on 16 vCPUs, summing to 20 min.", "The learned potential PET-OMat, finite-difference Hessian to precondition DFT's relaxation, 3 runs: from 8 s to 18 s (both of those: 3 atoms) on 4 vCPUs (Intel Xeon), summing to 35 s.", "VASP, rVV10 relaxation, 3 runs (spin-polarised, 3 steps): from 2.4 min (3 atoms, 7×7×7 k-mesh) to 4.5 min (3 atoms, 13×13×13 k-mesh) on 16 vCPUs (Intel Xeon), summing to 11 min.", "VASP, rVV10 single point with band energies (3 atoms, 13×13×13 k-mesh, bands at 117 k-points, spin-polarised): 1.9 min on 16 vCPUs (Intel Xeon).", "Together these used 8.9 vCPU-hours."]}}